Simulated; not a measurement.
{"formula": "C14H13N3O3S", "space_group": "P2_1", "property": "electric field gradients and quadrupole couplings", "method": {"name": "r²SCAN+rVV10", "program": "dft", "known_error": "In our tests on 74 crystals, 83 quadrupole couplings of various elements lay typically 10% from the measured ones, and within 25% four times in five, though small ones can be far off."}, "notes": ["The gradients are for atoms at rest. Vzz is the tensor's principal value of largest size. A coupling is the size of eQVzz/h, for the isotope's tabulated quadrupole moment Q (Stone, IAEA, INDC(NDS)-0833, 2021). A site's number counts its element's sites in the structure's order.", "Our tests had no ²H, and no ¹⁴N in a molecule. Where water or a CH₃, NH₃ or NH₄ group turns, a measured coupling is an average, and can be far smaller.", "The remaining notes are on the crystal's structure and ground state.", "In a crystal of molecules, the gap in r²SCAN+rVV10 was typically 35 to 45% narrower than by G₀W₀ in our tests."], "caution": "Some of these results are doubtful; see the notes after them.", "values": {"sites": {"C1": {"Vzz_1e21_V_per_m2": 3.47, "asymmetry": 0.06}, "C2": {"Vzz_1e21_V_per_m2": 3.07, "asymmetry": 0.05}, "C3": {"Vzz_1e21_V_per_m2": 3.2, "asymmetry": 0.05}, "C4": {"Vzz_1e21_V_per_m2": 3.04, "asymmetry": 0.07}, "C5": {"Vzz_1e21_V_per_m2": 3.01, "asymmetry": 0.19}, "C6": {"Vzz_1e21_V_per_m2": 3.13, "asymmetry": 0.06}, "C7": {"Vzz_1e21_V_per_m2": 3.01, "asymmetry": 0.13}, "C8": {"Vzz_1e21_V_per_m2": 3.05, "asymmetry": 0.05}, "C9": {"Vzz_1e21_V_per_m2": -2.21, "asymmetry": 0.64}, "C10": {"Vzz_1e21_V_per_m2": 3.35, "asymmetry": 0.2}, "C11": {"Vzz_1e21_V_per_m2": 1.92, "asymmetry": 0.96}, "C12": {"Vzz_1e21_V_per_m2": 2.49, "asymmetry": 0.34}, "C13": {"Vzz_1e21_V_per_m2": 3.34, "asymmetry": 0.19}, "C14": {"Vzz_1e21_V_per_m2": 3.61, "asymmetry": 0.39}, "H1": {"Vzz_1e21_V_per_m2": 2.85, "asymmetry": 0.04, "isotope": "2H", "quadrupole_coupling_size_MHz": 0.197, "highest_NQR_line_MHz": 0.15}, "H2": {"Vzz_1e21_V_per_m2": 2.88, "asymmetry": 0.05, "isotope": "2H", "quadrupole_coupling_size_MHz": 0.199, "highest_NQR_line_MHz": 0.151}, "H3": {"Vzz_1e21_V_per_m2": 2.91, "asymmetry": 0.05, "isotope": "2H", "quadrupole_coupling_size_MHz": 0.201, "highest_NQR_line_MHz": 0.153}, "H4": {"Vzz_1e21_V_per_m2": 2.88, "asymmetry": 0.06, "isotope": "2H", "quadrupole_coupling_size_MHz": 0.199, "highest_NQR_line_MHz": 0.152}, "H5": {"Vzz_1e21_V_per_m2": 2.83, "asymmetry": 0.05, "isotope": "2H", "quadrupole_coupling_size_MHz": 0.195, "highest_NQR_line_MHz": 0.149}, "H6": {"Vzz_1e21_V_per_m2": 2.85, "asymmetry": 0.08, "isotope": "2H", "quadrupole_coupling_size_MHz": 0.197, "highest_NQR_line_MHz": 0.151}, "H7": {"Vzz_1e21_V_per_m2": 2.89, "asymmetry": 0.07, "isotope": "2H", "quadrupole_coupling_size_MHz": 0.2, "highest_NQR_line_MHz": 0.153}, "H8": {"Vzz_1e21_V_per_m2": 2.85, "asymmetry": 0.05, "isotope": "2H", "quadrupole_coupling_size_MHz": 0.197, "highest_NQR_line_MHz": 0.15}, "H9": {"Vzz_1e21_V_per_m2": 2.74, "asymmetry": 0.08, "isotope": "2H", "quadrupole_coupling_size_MHz": 0.189, "highest_NQR_line_MHz": 0.146}, "H10": {"Vzz_1e21_V_per_m2": 3.43, "asymmetry": 0.17, "isotope": "2H", "quadrupole_coupling_size_MHz": 0.237, "highest_NQR_line_MHz": 0.187}, "H11": {"Vzz_1e21_V_per_m2": 3.03, "asymmetry": 0.17, "isotope": "2H", "quadrupole_coupling_size_MHz": 0.209, "highest_NQR_line_MHz": 0.166}, "H12": {"Vzz_1e21_V_per_m2": 2.82, "asymmetry": 0.2, "isotope": "2H", "quadrupole_coupling_size_MHz": 0.195, "highest_NQR_line_MHz": 0.156}, "H13": {"Vzz_1e21_V_per_m2": 2.68, "asymmetry": 0.19, "isotope": "2H", "quadrupole_coupling_size_MHz": 0.185, "highest_NQR_line_MHz": 0.148}, "O1": {"Vzz_1e21_V_per_m2": 12.2, "asymmetry": 0.07, "isotope": "17O", "quadrupole_coupling_size_MHz": 7.56, "highest_NQR_line_MHz": 2.27}, "O2": {"Vzz_1e21_V_per_m2": -13.0, "asymmetry": 0.55, "isotope": "17O", "quadrupole_coupling_size_MHz": 8.07, "highest_NQR_line_MHz": 2.3}, "O3": {"Vzz_1e21_V_per_m2": 12.1, "asymmetry": 0.06, "isotope": "17O", "quadrupole_coupling_size_MHz": 7.5, "highest_NQR_line_MHz": 2.25}, "N1": {"Vzz_1e21_V_per_m2": 6.52, "asymmetry": 0.11, "Vzz_axis": "at 43° to its shortest bond (to C)", "isotope": "14N", "quadrupole_coupling_size_MHz": 3.22, "highest_NQR_line_MHz": 2.5}, "N2": {"Vzz_1e21_V_per_m2": -5.71, "asymmetry": 0.55, "Vzz_axis": "at 88° to the line to its nearest atom, an H", "isotope": "14N", "quadrupole_coupling_size_MHz": 2.82, "highest_NQR_line_MHz": 2.5}, "N3": {"Vzz_1e21_V_per_m2": -5.19, "asymmetry": 0.57, "Vzz_axis": "at 87° to the line to its nearest atom, an H", "isotope": "14N", "quadrupole_coupling_size_MHz": 2.56, "highest_NQR_line_MHz": 2.29}, "S": {"Vzz_1e21_V_per_m2": 1.9, "asymmetry": 0.66, "isotope": "33S", "quadrupole_coupling_size_MHz": 3.18, "highest_NQR_line_MHz": 1.7}}}, "structure": {"cell": {"a": 10.815, "b": 5.665, "c": 11.898, "beta": 116.91}, "sites": [["C", "2a", 0.064, -0.0335, 0.1266], ["C", "2a", 0.0645, 0.1435, 0.2079], ["C", "2a", 0.1119, 0.1651, 0.6431], ["C", "2a", 0.1282, 0.1222, 0.5353], ["C", "2a", 0.1676, 0.3146, 0.2505], ["C", "2a", 0.1676, 0.9605, 0.0879], ["C", "2a", 0.1742, 0.0201, 0.7488], ["C", "2a", 0.207, 0.9317, 0.5294], ["C", "2a", 0.2501, 0.8317, 0.7402], ["C", "2a", 0.2701, 0.1328, 0.1285], ["C", "2a", 0.2705, 0.3112, 0.2102], ["C", "2a", 0.2667, 0.7843, 0.6333], ["C", "2a", 0.3538, 0.5686, 0.6523], ["C", "2a", 0.3759, 0.5, 0.2488], ["H", "2a", 0.0182, 0.3358, 0.9075], ["H", "2a", 0.0181, 0.6494, 0.7645], ["H", "2a", 0.0528, 0.3168, 0.6462], ["H", "2a", 0.0802, 0.2416, 0.4559], ["H", "2a", 0.1688, 0.821, 0.0259], ["H", "2a", 0.1662, 0.454, 0.3125], ["H", "2a", 0.1661, 0.0589, 0.8343], ["H", "2a", 0.2215, 0.9001, 0.4462], ["H", "2a", 0.3504, 0.1259, 0.098], ["H", "2a", 0.3911, 0.4822, 0.0858], ["H", "2a", 0.3856, 0.5605, 0.4229], ["H", "2a", 0.4867, 0.7467, 0.3803], ["H", "2a", 0.4978, 0.6937, 0.1918], ["O", "2a", 0.256, 0.4841, 0.8907], ["O", "2a", 0.3832, 0.4886, 0.5697], ["O", "2a", 0.4634, 0.7273, 0.9587], ["N", "2a", 0.396, 0.4689, 0.7662], ["N", "2a", 0.4146, 0.6137, 0.3563], ["N", "2a", 0.4291, 0.5554, 0.1726], ["S", "2a", 0.3468, 0.6187, 0.8548]], "relaxed_in": "r²SCAN+rVV10", "starting_structure": "a measured one from the Crystallography Open Database"}, "ground_state": {"method": "r²SCAN+rVV10", "program": "dft", "energy_above_hull_meV_per_atom": 204, "magnetic_order": "none"}, "notes_on_the_results": {"notes": ["By Löwdin's projections, N1's p orbital along the axis of Vzz holds 1.15 electrons, and the two across it 1.50 each on average; N2's p orbital along the axis of Vzz holds 1.60 electrons, and the two across it 1.30 each on average; N3's p orbital along the axis of Vzz holds 1.57 electrons, and the two across it 1.30 each on average. These counts move charge from anions to cations, so they compare only between sites with like neighbours, and to about 0.03 electron. In our tests such counts followed large changes of a gradient, but not always those of about 10%.", "Where the asymmetry is near 1, Vzz's sign and axis say little.", "The remaining notes are on the crystal's structure and ground state.", "Its volume ends 6% smaller than in the measured structure from which it began. The calculation leaves out thermal and zero-point expansion."]}, "run_times": {"this_property": ["r²SCAN+rVV10 single point with electric field gradients (68 atoms, 64 k-points): 51 s on 16 vCPUs (Intel Xeon).", "r²SCAN+rVV10 single point (68 atoms, 64 k-points): 84 s on 16 vCPUs (Intel Xeon).", "Together these used 36 vCPU-minutes."]}}